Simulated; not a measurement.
{"step": "Mo(NH2)(CO)2* → Mo(CO)2* + NH2*", "face": "β-Mo₂N(001)", "about": "Part of a network of reactions for the thermal atomic layer deposition of Mo2N on itself. The slab was cut from the crystal at rev-vdW-DF2's lattice (a = 4.244, c = 7.987 Å), and is 10.3 Å thick, with its lowest 67% of atoms held and Mo and N outermost. In rev-vdW-DF2 it had the lowest surface energy of 12 endings with the film's own formula, of 8 low-index faces that aren't polar, each in its smallest cell. In rev-vdW-DF2's tests of this slab with Cl, CO and an adatom, a finer k-mesh than the energies' moved an energy of adsorption by up to 0.03 eV (1.3%), a wider cell (where the site was the same) by 0.01 eV (0.4%), and more held layers by 0.01 eV (0.6%), where the percentages are of those energies' mean size. In rev-vdW-DF2 3.5% of the bulk crystal's phonon modes are imaginary, down to 125i cm⁻¹, so it may distort, though this slab didn't. By that functional's static energies this ending would take up more N wherever the film is stable, so a lone fragment here binds to a face that would probably be partly covered. Vibrations are taken on a rigid slab, so by the reduced mass the stretch of a bond to one of its N, other than H's, can be a quarter or more too low. The film is taken to be this form of the crystal, though it may grow in another, or be amorphous.", "method": "Plane-wave PAW DFT in our DFT code. rev-vdW-DF2 made the structures and vibrations, from starts that learned potentials proposed, and r²SCAN+rVV10, optB88-vdW and RPBE are single points on those structures. optB88-vdW is close kin to rev-vdW-DF2, so their agreement shows little, and RPBE has no dispersion, so it binds large fragments too weakly. A star marks what is adsorbed. Each fragment is alone in its cell on a clean face, where a film that grows is crowded and rough. Energies are electronic, with no zero-point energy unless they say so. The slab is Mo72N36, with its lowest 72 atoms held, in a cell of 1.08 nm² by 27.5 Å, with a dipole correction. Its k-mesh is 2×2 shifted for structures and 3×3 shifted for energies, which are extrapolated from a Gaussian smearing of 0.2 eV. Each energy had a search for lower electronic states. rev-vdW-DF2's also tested for a magnet, and the other methods have spin only where it found one. Wavenumbers are with the slab held still, so by the reduced mass the stretch of a bond to one of its atoms is too low, by up to about half where that atom is much the lighter. Reactants and products are each at their lowest found, and apart, from runs that aren't among those timed here. Atoms count as bonded within 1.22 times the sum of their covalent radii plus 0.1 Å, and hollows of different stacking aren't told apart.", "search": "The learned potential PET-MAD began 18 scans and 40 guesses with the bonds half made, and refined the lowest, which it also tried at 24 other places. Another learned potential climbed from 32 copies of the lowest tops. DFT tried 5 of the lowest paths, and a lower one may exist. Moves between sites and conformers are taken to be faster than the step. One calculator jumped between all these structures, which is the likely cause of any warning on its trajectory's energy.", "known_errors": ["Against 15 barriers of small molecules on Ru, Rh, Ir and NiAl, derived from measurements (three are those of functionals that match molecular beams, one of them RPBE), the mean absolute error was 0.41 eV (46% of the mean size) in rev-vdW-DF2, 0.50 (55%) in r²SCAN+rVV10, 0.35 (39%) in optB88-vdW and 0.16 (18%) in RPBE. On average rev-vdW-DF2 put the 7 from the gas 0.56 eV (77%) too low, the 5 splittings on the surface 0.29 eV (31%) too low and the 3 recombinations 0.28 eV (22%) too high. In rev-vdW-DF2, 29 differences between them of over 0.2 eV (0.87 on average) were 58% off, and 86% had the right sign. So rev-vdW-DF2 missed our pass mark (0.2 eV and 25%, with differences under 50% off and 85% right in sign). RPBE met it. Trends between faces are barely tested. No measured case had a halogen, a precursor or a large ligand, or was on Mo or a silicide.", "In all 26 whole reactions that were checked against tabulated enthalpies (of metal halides, carbonyls and RuO₄), all four methods put the way from the gaseous precursor to the film too far uphill, by a mean 1.6 to 1.9 eV a molecule (47% to 57% of the mean size). Their spread doesn't show this error, and how it's shared among the steps is unknown.", "A random 162 steps were searched again on PET-MAD alone, about three times as hard and from another seed. In rev-vdW-DF2 its top was over 0.1 eV lower (about 14% of a typical barrier) in 24, and that much higher in 11. Only 10 of the lower ones were converged saddles that lead to the products, and those were at most 0.5 eV lower.", "As a test of the program alone, VASP made r²SCAN+rVV10 single points on the same structures for 1099 steps of smaller fragments without spin. Its barriers differed from our DFT code's by a mean 0.004 eV (0.6% of their mean size), and by at most 0.03."], "outcome": "The top is a saddle that was converged on DFT's forces, with a negative curvature along its mode. DFT relaxations from its two sides gave the structures before and after it. Those could stop at 0.05 eV/Å, so either may be a shelf and no true minimum.", "top_above_the_reactants_eV": {"rev-vdW-DF2": 1.41, "r²SCAN+rVV10": 1.5, "optB88-vdW": 1.33, "RPBE": 1.68, "range": "0.35 eV, 24% of their mean size (0.17 eV without RPBE)"}, "reaction_energy_eV": {"rev-vdW-DF2": 0.29, "r²SCAN+rVV10": 0.34, "optB88-vdW": 0.32, "RPBE": 0.49, "range": "0.20 eV, 56% of their mean size (0.05 eV without RPBE)", "signs": "agree"}, "rates": {"about": "By transition-state theory, at kT/h over the highest in free energy of the top and the two sides, with no tunnelling, diffusion or count of equivalent paths. Where two fragments meet, a constant is per site, and is to be multiplied by both coverages. The adsorbate's atoms vibrate harmonically on a rigid slab, with imaginary modes and those under 50 cm⁻¹ raised to that, which understates the entropy of what is loosely bound.", "°C": [200, 300, 400], "forward": {"rev-vdW-DF2_zero_point_change_to_the_top_eV": 0.0, "rev-vdW-DF2_prefactor_over_the_top_at_300_°C_per_s": "4.1e+12", "log10_rate_constant_per_s": {"rev-vdW-DF2": [-2.4, 0.2, 2.1], "r²SCAN+rVV10": [-3.3, -0.5, 1.4], "optB88-vdW": [-1.6, 0.9, 2.7], "RPBE": [-5.3, -2.1, 0.1], "range": [3.7, 3.0, 2.6], "range_without_RPBE": [1.7, 1.4, 1.3]}}, "backward": {"rev-vdW-DF2_zero_point_change_to_the_top_eV": -0.01, "rev-vdW-DF2_prefactor_over_the_top_at_300_°C_per_s": "1.2e+13", "log10_rate_constant_per_s": {"rev-vdW-DF2": [1.3, 3.4, 4.9], "r²SCAN+rVV10": [0.9, 3.1, 4.6], "optB88-vdW": [2.4, 4.3, 5.6], "RPBE": [0.5, 2.7, 4.3], "range": [1.9, 1.6, 1.3], "range_without_RPBE": [1.5, 1.2, 1.0]}}}, "in_rev-vdW-DF2": {"apart": {"Mo(NH2)(CO)2*": "Mo to 3 Mo and 1 N; C to 2 Mo (×2); O to 2 Mo (×2)", "Mo(CO)2*": "Mo to 3 Mo and 1 N; C to 4 Mo; C to 2 Mo; O to 2 Mo", "NH2*": "N to 2 Mo"}, "along_the_path": {"before": {"eV_against_the_top_on_the_structures_mesh": -0.66, "parting_Mo1–N6_Å": 2.2, "bonded": "Mo to 3 Mo and 1 N; C to 1 Mo; O to 1 Mo; C to 2 Mo; O to 2 Mo; N to 1 Mo"}, "top": {"eV_against_the_top_on_the_structures_mesh": 0.0, "parting_Mo1–N6_Å": 3.07, "bonded": "Mo to 3 Mo and 1 N; C to 1 Mo; O to 1 Mo; C to 2 Mo; O to 2 Mo; N to 1 Mo"}, "after": {"eV_against_the_top_on_the_structures_mesh": -0.28, "parting_Mo1–N6_Å": 3.81, "bonded": "Mo to 3 Mo and 1 N; C to 1 Mo; O to 1 Mo; C to 2 Mo; O to 2 Mo; N to 2 Mo"}}, "at_the_top": {"bonds_to_the_slab_Å": {"Mo1–N(s)": [2.1], "Mo1–Mo(s)": [2.37, 3.02, 3.06], "C2–Mo(s)": [2.61], "O3–Mo(s)": [2.22], "C4–Mo(s)": [2.13, 2.44], "O5–Mo(s)": [2.24, 2.24], "N6–Mo(s)": [2.09]}, "own_bonds_Å": {"Mo1–C2": 1.94, "C2–O3": 1.23, "Mo1–C4": 2.05, "C4–O5": 1.33, "N6–H7": 1.02, "N6–H8": 1.02}, "bader_charge_e": -1.54, "bader_charges_e": {"Mo1": 0.98, "C2": 0.38, "O3": -1.19, "C4": -0.1, "O5": -1.12, "N6": -1.19, "H7": 0.36, "H8": 0.34}, "work_function_eV": {"clean": 4.15, "with_it": 4.2}, "d_band_centre_of_the_bonded_atoms_when_clean_eV": -0.32, "largest_move_of_a_slab_atom_Å": 0.24, "wavenumbers_cm-1": "190i 97 104 163 185 211 236 249 303 324 368 421 440 458 472 499 513 539 610 1108 1481 1497 3371 3470", "structure_Å": "Mo1 0.00 0.00 1.68; C2 0.29 -1.90 1.93; O3 0.50 -3.11 1.87; C4 1.80 0.86 1.21; O5 3.12 0.77 1.34; N6 -3.05 -0.31 1.69; H7 -3.33 -1.03 2.36; H8 -3.16 0.62 2.11; Mo(s) 0.93 -0.80 -0.35; N(s) -0.84 0.86 -0.04; Mo(s) -2.29 -0.76 -0.20; Mo(s) 0.91 2.21 -0.18; Mo(s) 0.78 -3.73 -0.24; Mo(s) 3.82 2.17 -0.26; Mo(s) 3.82 -0.64 -0.25"}}, "doubts": ["Some of these results are doubtful; see the notes after them."], "notes_on_the_results": {"doubts": ["Mo(NH2)(CO)2* moves an atom of the slab by 1.12 Å, so it doesn't simply lie on the face as that was cut.", "Mo(CO)2* moves an atom of the slab by 1.56 Å, so it doesn't simply lie on the face as that was cut."]}, "run_times": ["a search for a fragment's poses with the learned potential PET-MAD (116 atoms): 1,687 s on 16 vCPUs (AMD EPYC).", "a search for a step's saddles with the learned potential PET-MAD (116 atoms): 2,151 s on 16 vCPUs (AMD EPYC).", "rev-vdW-DF2 search for a saddle and its ends in our DFT code, with the learned potential PET-MAD choosing the steps, 2 runs (116 atoms): 855 to 3,179 s each on 16 vCPUs (AMD EPYC, Intel Xeon).", "rev-vdW-DF2 relaxation of a slab in our DFT code (108 atoms): 56 s on 16 vCPUs (AMD EPYC).", "rev-vdW-DF2 single point on a slab in our DFT code, with a search for lower electronic states, 3 runs (108 to 116 atoms): 31 to 1,487 s each on 16 vCPUs (AMD EPYC, Intel Xeon).", "r²SCAN+rVV10 single point on a slab in our DFT code, with a search for lower electronic states, 2 runs (108 to 116 atoms): 227 to 433 s each on 16 vCPUs (AMD EPYC).", "optB88-vdW single point on a slab in our DFT code, with a search for lower electronic states, 2 runs (108 to 116 atoms): 94 to 95 s each on 16 vCPUs (AMD EPYC, Intel Xeon).", "RPBE single point on a slab in our DFT code, with a search for lower electronic states, 2 runs (108 to 116 atoms): 96 to 122 s each on 16 vCPUs (Intel Xeon).", "searches for saddles and their ends with a learned potential, and not DFT (116 atoms): 22 s on one shared H100.", "rev-vdW-DF2 force constants of an adsorbate by finite differences in our DFT code, 2 runs (116 atoms): 1,078 to 1,433 s each on 16 vCPUs (Intel Xeon)."]}